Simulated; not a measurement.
{"formula": "Ac3Si2S8I", "space_group": "C2/c", "property": "point defect", "of": {"defect": "F on S's site", "site": ["S", "8f", 0.0702, 0.1467, 0.5416]}, "method": {"name": "r²SCAN+rVV10 supercell at one k-point, searched from several starting structures in PBEsol, corrected for its size, and set against HSE06's band edges", "program": "VASP 6.6.1, with our DFT code for the band edges and the permittivity, and pydefect 0.10.1 for the correction", "known_error": "Twenty donors' levels were 0.15 eV from measured ones on average, but the seven deeper than 0.1 eV were 0.4 off and the worst 1.4; formation energies were 0.5 eV off for Schottky and Frenkel pairs, nearly all in halides, and a like calculation of neutral oxygen vacancies was 0.8 eV off."}, "notes": ["Charges from +1 to −1 were calculated, in a supercell of 84 atoms whose images lie 11.1 Å apart. There, at one mean-value k-point, away from Γ, VASP relaxed 13 defect structures with PBEsol, and then, with r²SCAN+rVV10, the best at each charge that the defect held. A relaxation stops, often at its first step in the second functional, once it is predicted to gain under 4 meV more in the first or 8 meV in the second, and that gain is counted. One that runs out of steps may have up to 50 meV left. The size correction (after Kumagai and Oba) uses a static permittivity of 10.8 to 12.1 by axis. Of three sites it is on the one that is lowest at a charge of +1, by 0.15 and 0.25 eV in PBEsol. Its other charges were started only there, and on another site its levels may differ. Of the four sites that S has, only three were calculated.", "The remaining notes are on the crystal's structure and ground state.", "The gap in r²SCAN+rVV10 is typically 20 to 30% too narrow, by our tests."], "caution": "Some of these results are doubtful; see the notes after them.", "values": {"host_band_gap_eV": 4.01, "stable_charges": [1, -1], "transition_levels": [{"charges": "+1/-1", "above_valence_band_eV": 2.76, "below_conduction_band_eV": 1.24}], "formation_energy_with_fermi_level_at_valence_band_top_eV": {"+1": -1.03, "-1": 4.5}, "formation_energy_with_fermi_level_in_mid_gap_eV": 0.98, "growth_for_these_energies": {"favours_the_defect": "most", "chemical_potentials_from_elements_at_0_K_eV": {"F": -4.51, "S": -1.25}, "in_equilibrium_with": ["I₂ gas at 1000 K and 1 bar", "elemental Si", "solid AcF₃ (structure by analogy)", "solid Ac₂SF₄ from Alexandria"]}}, "structure": {"cell": {"a": 16.533, "b": 8.113, "c": 11.149, "beta": 98.15}, "sites": [["Ac", "4e", 0, 0.0891, 0.25], ["Ac", "8f", 0.1953, 0.3831, 0.6782], ["Si", "8f", 0.1599, 0.0374, 0.0304], ["S", "8f", 0.0702, 0.1467, 0.5416], ["S", "8f", 0.1457, 0.2379, 0.1461], ["S", "8f", 0.1515, 0.1042, 0.8459], ["S", "8f", 0.2223, 0.4313, 0.4146], ["I", "4e", 0, 0.5155, 0.25]], "relaxed_in": "r²SCAN+rVV10", "starting_structure": "a guess, made by putting other elements into another crystal's structure, and relaxing or resizing it with learned potentials"}, "ground_state": {"method": "r²SCAN+rVV10", "program": "our DFT code", "energy_above_hull_meV_per_atom": 0, "magnetic_order": "none"}, "notes_on_the_results": {"notes": ["Aligned by the mean electrostatic potential, HSE06's valence-band top lies 0.41 eV below r²SCAN+rVV10's, and its conduction-band bottom 0.14 eV above r²SCAN+rVV10's, whose gap is 3.46 eV with the supercell's settings. These values leave out spin–orbit coupling, which narrows the ground state's gap by 0.08 eV. Unless it is said below, a deep level stays put while those edges move, so its depth changes by that edge's shift.", "The level (+1/−1) takes more than one electron at once (negative U), and there the charge 0 lies 0.48 eV higher with its electron self-trapped (and its self-interaction taken out).", "At a charge of +1, it has 1 Si at 1.69 Å and 1 Ac at 2.89 Å, where S had 1 Si at 2.12 Å and 1 Ac at 3.06 Å, and lies 0.6 Å off the site. At a charge of −1, it has 2 Ac at 2.49 Å, 1 S at 2.97 Å and 1 Si at 3.00 Å, where S had 1 Si at 2.12 Å and 1 Ac at 3.06 Å, and lies 1.5 Å off the site.", "The following capture's numbers are only for information, and aren't settled, since one of its two states is never stable. At a charge of 0 the defect can capture a hole from the valence-band top, which frees 3.24 eV. The atoms then move, by 6.7 amu^½ Å in mass-weighted distance, and give 2.09 eV to phonons, so the emission peaks at 1.15 eV. Of that relaxation, 0.15 eV is the correction for the cell's size, mostly for the ions' polarisation beyond it. The motion and its forces are only those within the cell. By the forces that set off that motion, the phonons' mean energy is 28 meV, and so the Huang–Rhys factor is 74. That makes the band 0.57 eV wide at half its height in the cold, and 0.81 eV at 300 K. The two states' parabolas cross 0.16 eV up, which is the classical barrier to capture without light. Any error in HSE06's gap passes into these energies. This capture is at the level (+1/0), 3.24 eV above the valence-band top and 0.76 eV below the conduction-band bottom. That isn't among the levels above, since the state at a charge of 0 misses being stable by 0.48 eV where it comes nearest. In that state the electron traps itself. 34% of its orbital is on one Si, with 25% in all on two S and 14% on one F nearby. The Si's bond to F, of 1.69 Å, lengthens by 0.38 Å, and its 3 bonds to S, of 2.07 to 2.10 Å, lengthen by between 0.06 and 0.10 Å. The Si moves 0.29 Å relative to those neighbours.", "With the Fermi level at the valence-band top, the formation energy is 2.22 eV at a charge of 0. By these runs that charge is never stable.", "F₂ and I₂ are taken as no richer than at 1000 K and 1 bar, and all else is at 0 K. With the Fermi level less than 1.03 eV above the valence-band top its energy is below zero, so it would form until it had pushed the Fermi level back.", "Only the nearest neighbours are listed, so longer bonds may be left out. HSE06 often makes so wide a gap too narrow, by a few tenths of an eV or, in the widest, by over 2 eV, so levels may lie further from one edge or both than is given, and one just inside the true gap may be missed. The edges' error also passes into the formation energies of charged states, and of those with a shallow or localised carrier."]}, "run_times": {"this_property": ["Our DFT code, r²SCAN single point (28 atoms, 18 k-points): 1.7 min on 4 vCPUs (Intel Xeon).", "Our DFT code, r²SCAN single point (28 atoms, 64 k-points): 20 s on 16 vCPUs (AMD EPYC).", "Our DFT code, r²SCAN single point with band energies, 4 runs (28 atoms): from 19 s (18 k-points, bands at 24 k-points) to 1.9 min (18 k-points, bands at 50 k-points) on 16 vCPUs, summing to 3.4 min.", "Our DFT code, HSE06 single point with band energies (28 atoms, 9 k-points, bands at 1 k-point): 5.7 min on 32 vCPUs (Intel Xeon).", "Our DFT code, r²SCAN DFPT Γ-point phonons, permittivity and Born charges with their ground state (28 atoms, 18 k-points, 144-point k-mesh for the field's response in a reduced basis): 85 min on 16 vCPUs (Intel Xeon).", "pydefect, finite-size charge corrections, 15 runs: 2 to 5 s each on 4 vCPUs, summing to 47 s.", "Its runs, timed or not, include those on the perfect crystal, and any on an element, but not those behind its hull of competing phases."]}}